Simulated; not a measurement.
{"formula": "RbNaTiO3", "space_group": "C2/c", "property": "Bader charges", "method": {"name": "r²SCAN, with Bader's analysis of the density", "program": "our DFT code", "known_error": "In our tests on over 100 crystals, our DFT code's and VASP's mean charges of an element differed by 0.01 e in the median, and by about 0.3 e at most, in perchlorates, where our DFT code's match a calculation with all the electrons."}, "notes": ["Sites are numbered by element in the order of the structure's list, and are given only where an element's atoms differ by 0.05 e or more.", "A Bader charge is not an oxidation state: in a salt it's usually smaller, and in an alloy it also counts how the atoms share the space.", "Our own script averages the atoms' charges, and gives any maximum of the density on a bond between two like atoms of a non-metal or metalloid to those atoms.", "The remaining notes are on the crystal's structure and ground state.", "In a wide-gap oxide of Ti, V, Nb, Ta, Mo or W, the gap in r²SCAN is typically 0 to 15% below the measured edge of absorption, by our tests."], "structure": {"cell": {"a": 5.879, "b": 10.965, "c": 5.54, "beta": 92.3}, "sites": [["Rb", "4e", 0, 0.2326, 0.25], ["Na", "4e", 0, 0.9244, 0.25], ["Ti", "4e", 0, 0.5517, 0.25], ["O", "4e", 0, 0.7118, 0.25], ["O", "8f", 0.2146, 0.4924, 0.4985]], "relaxed_in": "r²SCAN", "starting_structure": "a calculated one from the Materials Project"}, "values": {"mean_charges_e": {"Rb": 0.83, "Na": 0.87, "Ti": 2.22, "O": -1.31}, "charges_of_unlike_sites_e": {"O1": -1.25, "O2": -1.34}, "mean_basin_volumes_Å3": {"Rb": 24.3, "Na": 8.2, "Ti": 7.6, "O": 16.4}}, "ground_state": {"method": "r²SCAN", "program": "our DFT code", "energy_above_hull_meV_per_atom": 0, "magnetic_order": "none"}, "run_times": {"this_property": ["Our DFT code, r²SCAN single point with Bader charges (12 atoms, 240 k-points): 16 s on 4 vCPUs (AMD EPYC)."]}}